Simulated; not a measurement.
{"material": "Pb(111) on Ta₂O₅(111) (B-type pentoxide structure)", "family": "metal films on oxides and halides", "design": {"metal": "Pb(111)", "substrate": "Ta2O5(111)"}, "interface": "Pb(111) on Ta₂O₅(111) (B-type pentoxide structure)", "metal_structure": "fcc", "model": "A clean film on a clean face, at 0 K. It is strained to a common cell with at least six of its atoms to a layer, and never to a smaller one or a multiple of that, even where the two lattices match, so it usually meets the face at many different sites. The work of adhesion is the work to part them, or twice the metal's surface energy if that is less. The contact angle follows from it by the Young–Dupré equation.", "method": "r²SCAN+rVV10 with PAW at 450 eV, in the DFT code. The learned potential PET-MAD searched for the face's reconstruction and the film's placing, and DFT relaxed the lowest that it found, with the ceramic's lower half held and the film's outer layers rigid. There is no dipole correction. Each material's crystal and surface energy, and an insulator's band edges, were calculated once beforehand, and aren't among this design's timed runs.", "check_against_measurements": {"summary": "The work of adhesion was compared with published wetting, mostly read at second hand (Harding 1970, Ogino 1973, Li 1992, Gladkikh 2015, and others). Nearly all is of liquid drops, whose works were divided by 0.78, the median ratio of the liquids' measured tensions to the calculated surface energies. On 46 pairs, changes were 0.73 J/m² off, against 0.84 for predicting none, but changes of substrate alone were no better than predicting none, and Fe, Co and Ni on silica came out about 1 J/m² too low. So the least change is supported only for a change of metal. A single contact angle, fitted to all pairs, does better, at 0.60. Pairs that reacted in the laboratory were left out, though some are allowed here, such as Ti on MgO. The angle was not scored, and the height and the barrier are unchecked. Three pairs that were found later, on Y₂O₃ and BaTiO₃, were missed by 0.4 to 0.6 J/m², and leave those figures nearly as they are. Only 16 of the listed crystals were compared, so the rest are unchecked, as are films of Sb, Bi and compounds.", "properties": {"work of adhesion": {"bar": "missed, with an error in a change of 0.73 J/m² where at most 0.45 was allowed, and 73% of signs right where 80% were needed", "least_change_taken_as_resolved": "0.8 J/m²"}}, "failed": {"a work of adhesion's change between two substrates": "an error in a change of 0.68 J/m², against a bar of 0.45 and 0.60 for predicting no change"}}, "known_limit": "The work to part is the strained film's, while the metal's surface energy is the unstrained one. The contact angle, the cap on the work of adhesion and any interface energy therefore mix the two, and may be biased where the strain changes the film's area by over 5%, as it does in this cell. The size of that bias wasn't calculated.", "warnings": ["A barrier below about 1 eV may be no barrier at all, since r²SCAN's Fermi level stops near its own conduction edge, which lies up to 0.8 eV below HSE06's.", "There is no Hubbard U, and no spin unless the metal is a magnet, so electrons that pass to the oxide's cations are poorly described."], "work_of_adhesion_J_per_m2": 0.41, "work_to_part_J_per_m2": 0.41, "work_to_part_before_sides_relax_J_per_m2": 0.51, "work_to_part_by_PET_MAD_J_per_m2": 0.23, "given_back_as_sides_relax_J_per_m2": {"film": 0.02, "ceramic": 0.08}, "contact_angle_degrees": 97, "metal_surface_energy_J_per_m2": 0.47, "ceramic_surface_energy_mean_of_both_faces_J_per_m2": 1.17, "first_layer_above_highest_ceramic_atom_angstrom": 2.43, "first_layer_to_nearest_ceramic_atom": {"Pb–O": {"least_angstrom": 2.68, "mean_angstrom": 3.15, "film_atoms": 10, "film_atoms_near_the_least": 2, "near_means_within_angstrom": 0.35}, "Pb–Ta": {"least_angstrom": 3.23, "mean_angstrom": 3.93, "film_atoms": 10, "film_atoms_near_the_least": 1, "near_means_within_angstrom": 0.35}}, "in_the_top_angstrom_of_a_cell_of_the_bare_face": "5 O and 2 Ta", "area_angstrom2": 100.1, "film_principal_strains": [-0.002, -0.0558], "angle_as_laid_between_film_shortest_in_plane_bond_and_face_shortest_repeat_degrees": 0.0, "k_mesh": [4, 2, 1], "electron_barrier_with_HSE06_edges_eV": 0.85, "ceramic_HSE06_gap_on_its_mesh_eV": 4.79, "barrier_range_over_the_middle_atoms_eV": 0.39, "barrier_definition": "The bulk's HSE06 conduction edge, lined up on the electrostatic potential at the slab's middle atoms, less the slab's r²SCAN+rVV10 Fermi level. The range is the span of those atoms' line-ups. That span is between single sites of a thin, relaxed slab, and isn't the mean's error. In 173 test designs the innermost atoms alone moved the mean by at most about 0.25 eV.", "bulk_HSE06_and_r2SCAN_edges_seconds_on_16_CPUs": 100, "crystals": ["Ta₂O₅ is indexed in C2/c, with a = 12.782 Å, b = 4.846 Å, c = 5.512 Å, β = 104.2°, as DFT relaxed it. It started from the Crystallography Open Database's entry 1528678, of Nb2O5, which PET-MAD relaxed first."], "structure_relaxed_by_PET_MAD": {"cell_angstrom": [[6.835, 0.0, 0.0], [-0.906, 14.651, 0.0], [0.0, 0.0, 32.192]], "elements": ["O", "O", "O", "O", "O", "O", "Ta", "Ta", "O", "O", "Ta", "Ta", "O", "O", "O", "O", "Ta", "Ta", "O", "O", "Ta", "Ta", "O", "O", "O", "O", "O", "O", "O", "O", "O", "O", "O", "O", "Ta", "Ta", "O", "O", "Ta", "Ta", "O", "O", "O", "O", "Ta", "Ta", "O", "O", "Ta", "Ta", "O", "O", "O", "O", "O", "O", "O", "O", "O", "O", "O", "O", "Ta", "Ta", "O", "O", "Ta", "Ta", "O", "O", "O", "O", "Ta", "Ta", "O", "O", "Ta", "Ta", "O", "O", "O", "O", "O", "O", "Pb", "Pb", "Pb", "Pb", "Pb", "Pb", "Pb", "Pb", "Pb", "Pb", "Pb", "Pb", "Pb", "Pb", "Pb", "Pb", "Pb", "Pb", "Pb", "Pb", "Pb", "Pb", "Pb", "Pb", "Pb", "Pb", "Pb", "Pb", "Pb", "Pb", "Pb", "Pb", "Pb", "Pb", "Pb", "Pb", "Pb", "Pb", "Pb", "Pb"], "positions_angstrom": [[2.643, 1.044, 5.5], [2.19, 8.37, 5.5], [-0.392, 14.304, 5.936], [0.061, 6.979, 5.936], [0.587, 2.85, 6.247], [0.134, 10.175, 6.247], [2.49, 2.67, 6.421], [2.038, 9.995, 6.421], [4.475, 2.781, 6.409], [4.022, 10.106, 6.409], [2.071, 6.576, 6.381], [1.618, 13.901, 6.381], [2.413, 4.797, 5.952], [1.961, 12.122, 5.952], [5.806, 4.953, 7.202], [5.353, 12.278, 7.202], [5.96, 3.128, 7.468], [5.508, 10.454, 7.468], [3.934, 6.97, 7.013], [3.481, 14.296, 7.013], [5.79, 6.835, 7.433], [5.337, 14.161, 7.433], [1.188, 6.394, 7.989], [0.735, 13.72, 7.989], [2.382, 2.05, 8.139], [1.929, 9.376, 8.139], [6.637, 1.28, 8.318], [6.184, 8.605, 8.318], [0.588, 3.772, 9.036], [0.135, 11.097, 9.036], [4.845, 3.111, 9.109], [4.392, 10.436, 9.109], [5.779, 6.126, 9.492], [5.326, 13.452, 9.492], [1.007, 5.528, 9.813], [0.554, 12.854, 9.813], [2.915, 5.445, 9.83], [2.462, 12.77, 9.83], [1.219, 1.891, 9.84], [0.767, 9.217, 9.84], [1.555, 0.135, 10.263], [1.102, 7.46, 10.263], [4.431, 0.711, 10.404], [3.978, 8.036, 10.404], [4.341, 6.285, 10.796], [3.887, 13.602, 10.796], [2.6, 2.721, 10.84], [2.149, 10.058, 10.825], [4.52, 2.674, 10.826], [4.071, 10.005, 10.826], [6.572, 2.053, 11.21], [6.12, 9.379, 11.207], [0.676, 5.061, 11.578], [0.23, 12.396, 11.582], [4.942, 4.397, 11.66], [4.502, 11.732, 11.653], [5.718, 6.9, 12.382], [5.269, 14.233, 12.392], [3.141, 6.109, 12.517], [2.691, 13.406, 12.504], [4.355, 1.753, 12.708], [3.873, 9.088, 12.665], [6.557, 1.375, 13.202], [6.106, 8.692, 13.217], [1.57, 1.212, 13.668], [1.116, 8.532, 13.668], [6.398, 5.072, 13.196], [5.958, 12.388, 13.201], [6.568, 3.242, 13.516], [6.108, 10.566, 13.515], [3.057, 3.428, 14.616], [2.631, 10.725, 14.66], [3.401, 1.615, 14.275], [2.984, 8.929, 14.254], [1.034, 5.439, 14.29], [0.596, 12.748, 14.302], [3.023, 5.492, 14.212], [2.585, 12.801, 14.204], [4.931, 5.333, 14.458], [4.489, 12.652, 14.454], [5.492, 1.246, 14.799], [4.992, 8.555, 14.749], [2.447, 14.463, 15.112], [2.873, 7.147, 15.154], [8.759, 16.296, 17.835], [8.527, 10.42, 17.842], [10.388, 13.375, 17.929], [5.247, 16.205, 17.194], [8.14, 4.533, 17.8], [10.048, 7.456, 17.893], [5.1, 10.425, 17.757], [6.937, 13.364, 17.731], [4.779, 4.518, 17.78], [6.624, 7.482, 17.748], [7.102, 15.271, 20.574], [6.815, 9.402, 20.591], [8.68, 12.376, 20.725], [10.537, 15.299, 20.693], [6.469, 3.538, 20.589], [8.339, 6.477, 20.681], [10.244, 9.452, 20.699], [5.29, 12.35, 20.629], [9.897, 3.571, 20.603], [4.967, 6.489, 20.706], [5.802, 14.407, 23.832], [5.48, 8.547, 23.832], [7.35, 11.477, 23.832], [9.219, 14.407, 23.832], [5.159, 2.687, 23.832], [7.028, 5.617, 23.832], [8.898, 8.547, 23.832], [10.767, 11.477, 23.832], [8.576, 2.687, 23.832], [10.446, 5.617, 23.832], [9.326, 16.361, 26.692], [9.005, 10.5, 26.692], [10.874, 13.431, 26.692], [5.909, 16.361, 26.692], [8.683, 4.64, 26.692], [10.553, 7.57, 26.692], [5.587, 10.5, 26.692], [7.457, 13.431, 26.692], [5.266, 4.64, 26.692], [7.135, 7.57, 26.692]]}, "structure_relaxed_by_DFT": {"cell_angstrom": [[6.835, 0.0, 0.0], [-0.906, 14.651, 0.0], [0.0, 0.0, 32.192]], "elements": ["O", "O", "O", "O", "O", "O", "Ta", "Ta", "O", "O", "Ta", "Ta", "O", "O", "O", "O", "Ta", "Ta", "O", "O", "Ta", "Ta", "O", "O", "O", "O", "O", "O", "O", "O", "O", "O", "O", "O", "Ta", "Ta", "O", "O", "Ta", "Ta", "O", "O", "O", "O", "Ta", "Ta", "O", "O", "Ta", "Ta", "O", "O", "O", "O", "O", "O", "O", "O", "O", "O", "O", "O", "Ta", "Ta", "O", "O", "Ta", "Ta", "O", "O", "O", "O", "Ta", "Ta", "O", "O", "Ta", "Ta", "O", "O", "O", "O", "O", "O", "Pb", "Pb", "Pb", "Pb", "Pb", "Pb", "Pb", "Pb", "Pb", "Pb", "Pb", "Pb", "Pb", "Pb", "Pb", "Pb", "Pb", "Pb", "Pb", "Pb", "Pb", "Pb", "Pb", "Pb", "Pb", "Pb", "Pb", "Pb", "Pb", "Pb", "Pb", "Pb", "Pb", "Pb", "Pb", "Pb", "Pb", "Pb", "Pb", "Pb"], "positions_angstrom": [[2.643, 1.044, 5.5], [2.19, 8.37, 5.5], [-0.392, 14.304, 5.936], [0.061, 6.979, 5.936], [0.587, 2.85, 6.247], [0.134, 10.175, 6.247], [2.49, 2.67, 6.421], [2.038, 9.995, 6.421], [4.475, 2.781, 6.409], [4.022, 10.106, 6.409], [2.071, 6.576, 6.381], [1.618, 13.901, 6.381], [2.413, 4.797, 5.952], [1.961, 12.122, 5.952], [5.806, 4.953, 7.202], [5.353, 12.278, 7.202], [5.96, 3.128, 7.468], [5.508, 10.454, 7.468], [3.934, 6.97, 7.013], [3.481, 14.296, 7.013], [5.79, 6.835, 7.433], [5.337, 14.161, 7.433], [1.188, 6.394, 7.989], [0.735, 13.72, 7.989], [2.382, 2.05, 8.139], [1.929, 9.376, 8.139], [6.637, 1.28, 8.318], [6.184, 8.605, 8.318], [0.588, 3.772, 9.036], [0.135, 11.097, 9.036], [4.845, 3.111, 9.109], [4.392, 10.436, 9.109], [5.779, 6.126, 9.492], [5.326, 13.452, 9.492], [1.007, 5.528, 9.813], [0.554, 12.854, 9.813], [2.915, 5.445, 9.83], [2.462, 12.77, 9.83], [1.219, 1.891, 9.84], [0.767, 9.217, 9.84], [1.555, 0.135, 10.263], [1.102, 7.46, 10.263], [4.431, 0.711, 10.404], [3.978, 8.036, 10.404], [4.335, 6.286, 10.815], [3.884, 13.611, 10.817], [2.606, 2.713, 10.834], [2.148, 10.054, 10.822], [4.532, 2.668, 10.848], [4.073, 10.0, 10.836], [6.577, 2.078, 11.153], [6.125, 9.391, 11.167], [0.667, 5.068, 11.561], [0.226, 12.39, 11.562], [4.94, 4.408, 11.64], [4.502, 11.724, 11.632], [5.71, 6.906, 12.338], [5.26, 14.22, 12.342], [3.119, 6.134, 12.468], [2.674, 13.41, 12.458], [4.435, 1.814, 12.725], [3.924, 9.121, 12.679], [6.518, 1.362, 13.232], [6.105, 8.684, 13.214], [1.562, 1.202, 13.646], [1.138, 8.547, 13.619], [6.377, 5.065, 13.198], [5.944, 12.389, 13.197], [6.606, 3.254, 13.516], [6.128, 10.566, 13.489], [2.959, 3.495, 14.435], [2.587, 10.76, 14.575], [3.337, 1.636, 14.277], [2.965, 8.942, 14.255], [0.983, 5.544, 14.262], [0.564, 12.786, 14.281], [2.984, 5.494, 14.167], [2.564, 12.804, 14.17], [4.9, 5.351, 14.417], [4.473, 12.652, 14.413], [5.544, 1.174, 14.784], [5.037, 8.524, 14.732], [2.447, 14.457, 15.046], [2.87, 7.163, 15.104], [8.972, 16.365, 17.496], [8.654, 10.424, 17.561], [10.514, 13.381, 17.7], [5.471, 16.25, 17.337], [8.27, 4.571, 17.528], [10.263, 7.51, 17.699], [5.25, 10.434, 17.518], [7.099, 13.393, 17.559], [4.948, 4.575, 17.458], [6.792, 7.51, 17.528], [7.346, 15.358, 20.361], [7.009, 9.445, 20.376], [8.859, 12.436, 20.476], [10.834, 15.343, 20.54], [6.692, 3.604, 20.346], [8.534, 6.516, 20.437], [10.412, 9.5, 20.467], [5.463, 12.365, 20.411], [10.137, 3.609, 20.264], [5.166, 6.548, 20.506], [5.687, 14.422, 23.443], [5.366, 8.562, 23.443], [7.235, 11.492, 23.443], [9.104, 14.422, 23.443], [5.044, 2.701, 23.443], [6.914, 5.632, 23.443], [8.783, 8.562, 23.443], [10.652, 11.492, 23.443], [8.462, 2.701, 23.443], [10.331, 5.632, 23.443], [9.211, 16.375, 26.303], [8.89, 10.515, 26.303], [10.76, 13.445, 26.303], [5.794, 16.375, 26.303], [8.569, 4.655, 26.303], [10.438, 7.585, 26.303], [5.473, 10.515, 26.303], [7.342, 13.445, 26.303], [5.152, 4.655, 26.303], [7.021, 7.585, 26.303]]}, "run_times": ["search of a film's placings with PET-MAD (124 atoms): 106 s on 16 vCPUs (AMD EPYC).", "r²SCAN+rVV10 relaxation of a slab, 5 runs (40 to 124 atoms): 59 to 504 s each on 16 vCPUs (AMD EPYC, Intel Xeon).", "r²SCAN+rVV10 levels of a slab (124 atoms): 83 s on 16 vCPUs (AMD EPYC)."]}